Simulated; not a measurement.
{"formula": "HfZr3O8", "space_group": "I-42m", "property": "point defect", "of": {"defect": "F on O's site", "site": ["O", "8i", 0.2487, 0.2487, 0.098]}, "method": {"name": "r²SCAN supercell at one k-point, searched from several starting structures in PBEsol, corrected for its size, and set against HSE06's band edges", "program": "VASP 6.6.1, with our DFT code for the band edges and the permittivity, and pydefect 0.10.1 for the correction", "known_error": "Twenty donors' levels were 0.15 eV from measured ones on average, but the seven deeper than 0.1 eV were 0.4 off and the worst 1.4; formation energies were 0.5 eV off for Schottky and Frenkel pairs, nearly all in halides, and a like calculation of neutral oxygen vacancies was 0.8 eV off."}, "notes": ["Only the nearest neighbours are listed, so longer bonds may be left out. An element's sites are numbered in the order in which the structure lists them.", "The remaining notes are on the crystal's structure and ground state.", "The gap in r²SCAN is typically 20 to 30% too narrow, by our tests."], "caution": "Some of these results are doubtful; see the notes after them.", "structure": {"cell": {"a": 5.084, "c": 10.444}, "sites": [["Hf", "2a", 0, 0, 0], ["Zr", "2b", 0, 0, 0.5], ["Zr", "4d", 0, 0.5, 0.25], ["O", "8i", 0.2487, 0.2487, 0.098], ["O", "8i", 0.2501, 0.2501, 0.8487]], "relaxed_in": "r²SCAN", "starting_structure": "an ordered model of a disordered alloy, made by putting other elements into a structure from the Materials Project or the Crystallography Open Database and relaxing it with the learned potential PET-OMat"}, "values": {"stable_charges": null, "transition_levels": null, "formation_energy_with_fermi_level_at_valence_band_top_eV": null, "formation_energy_with_fermi_level_in_mid_gap_eV": null}, "ground_state": {"method": "r²SCAN", "program": "our DFT code", "energy_above_hull_meV_per_atom": 32, "magnetic_order": "none"}, "notes_on_the_results": {"notes": ["Charges from +1 to −3 were calculated, in a supercell of 60 atoms whose images lie 9.6 Å apart. There, at one mean-value k-point, away from Γ, VASP relaxed 45 defect structures with PBEsol, and then, with r²SCAN, the best at each charge that the defect held. A relaxation stops, often at its first step in the second functional, once it is predicted to gain under 4 meV more in the first or 8 meV in the second, and that gain is counted. One that runs out of steps may have up to 50 meV left. The size correction (after Kumagai and Oba) uses a static permittivity of 18 to 86 by axis. Each of two sites of O had its own search through the charges. The numbers here are for the site O1, on which the defect costs least in PBEsol at a charge of +1.", "The band edges are HSE06's, by our DFT code, 5.8 eV apart. Aligned by the mean electrostatic potential, HSE06's valence-band top lies 0.71 eV below r²SCAN's, and its conduction-band bottom 0.41 eV above r²SCAN's, whose gap is 4.71 eV with the supercell's settings. These values leave out spin–orbit coupling, which hardly changes the ground state's gap. Unless it is said below, a deep level stays put while those edges move, so its depth changes by that edge's shift.", "The defect's levels aren't settled, since at a charge of −2 and −3 the whole cell rearranged. Started from the same rearrangement, the perfect supercell gains nothing that matters in PBEsol, so the rearrangement is the defect's own, and reaches too far for this cell.", "The study goes on without counting those runs of the defect, so none of the numbers below is settled. That leaves no calculated state at a charge of −2 and −3, though one there may be stable. It may lie far lower, so any formation energy below may be far too high, and any charge beyond those that were calculated is a guess. As the Fermi level rises through the gap, the defect's charge goes from +1 to 0, then −1. (+1/0) lies 5.36 eV above the valence-band top and 0.47 eV below the conduction-band bottom: its electron traps itself on a single Zr (one with 1 F and 7 O neighbours). That comes from the closed shell's own orbital, counted from the band edge, which avoids the self-interaction that spreads such a carrier. This level moves with that edge, so HSE06's shift is no part of its depth. (0/−1) isn't settled: it comes out 5.68 eV above the valence-band top and 0.15 eV below the conduction-band bottom, but would move towards the trapped electron's level by as much as that one is too deep. The crossing (+1/−1) doesn't depend on that, and lies 5.52 eV above the valence-band top. A missing state could only deepen the donor level.", "At a charge of +1, it has 1 Hf at 2.15 Å, 3 Zr at 2.19 to 2.57 Å and 5 O at 2.49 to 2.56 Å, where O had 1 Hf at 2.06 Å, 3 Zr at 2.08 to 2.40 Å and 5 O at 2.60 Å. At a charge of −1, it has 1 Hf at 2.16 Å, 2 Zr at 2.16 to 2.43 Å and 5 O at 2.48 to 2.61 Å, where O had 1 Hf at 2.06 Å, 3 Zr at 2.08 to 2.40 Å and 5 O at 2.60 Å, and lies 0.4 Å off the site. At a charge of 0 the defect has the trapped electron. 78% of its orbital is on one Zr. The Zr's 7 bonds to O, of 2.04 to 2.47 Å, change by between −0.01 and +0.10 Å, and its bond to F, of 2.19 Å, lengthens by 0.03 Å.", "Formation energy, not settled: −1.67 eV with the Fermi level in mid-gap (−4.58 eV at the valence-band top and 0.63 eV at the conduction-band bottom), under the conditions of growth that favour the defect most, with chemical potentials, counted from the elements at 0 K, of −4.96 eV for F and −5.42 eV for O, in equilibrium with solid HfO₂ from the Materials Project, solid ZrF₄ from the Materials Project and solid ZrO (structure by analogy). Where the energy is below zero, the defect would form until it had moved the Fermi level. These energies put the crystal 32 meV per atom above its competing phases of other formulas, so it is taken as level with them, which narrows the chemical potentials' range or fixes them.", "At a charge of 0 the defect can capture a hole from the valence-band top, which frees 5.36 eV. Its luminescence isn't settled, since its levels aren't, so these numbers are only for information. The atoms then move, by 1.6 amu^½ Å in mass-weighted distance, and give 0.87 eV to phonons, so the emission peaks at 4.49 eV. Of that relaxation, 0.36 eV is the correction for the cell's size, mostly for the ions' polarisation beyond it. The motion and its forces are only those within the cell. By the forces that set off that motion, the phonons' mean energy is 69 meV, and so the Huang–Rhys factor is 13. That makes the band 0.58 eV wide at half its height in the cold, and 0.62 eV at 300 K. The two states' parabolas cross 5.8 eV up, which is the classical barrier to capture without light. Any error in HSE06's gap passes into these energies.", "At a charge of −2 and −3 at least one starting structure didn't settle, or rearranged the whole cell, and is left out.", "The levels on the other site are only for information, and are from r²SCAN's energies, counted from HSE06's valence-band top. On O2 it costs 0.01 eV more in mid-gap, and has (+1/−3) at 5.26 eV, though that isn't settled. On O2 the levels aren't settled, since at a charge of −3 the whole cell rearranged. Started from the same rearrangement, the perfect supercell gains nothing that matters in PBEsol, so the rearrangement is the defect's own, and reaches too far for this cell. So a lower state on another site may have been missed.", "These further numbers aren't settled. States at a charge of −2 and −3 aren't counted, since the whole cell rearranged. If they are counted, then by r²SCAN's own states, at +1, −1, −2 and −3, without the trapped one, (+1/−3) lies 0.78 eV below the conduction-band bottom, and the uncounted state at a charge of −2 misses being stable by 1.19 eV."]}, "run_times": {"this_property": ["Our DFT code, HSE06 single point with band energies (12 atoms, 75 k-points, bands at 7 k-points): 78 s on 16 vCPUs (AMD EPYC).", "Our DFT code, r²SCAN single point with band energies (12 atoms, 147 k-points, bands at 4 k-points): 10 s on 4 vCPUs (AMD EPYC).", "Our DFT code, r²SCAN DFPT Γ-point phonons, permittivity and Born charges with their ground state (12 atoms, 75 k-points, 75-point k-mesh for the density and further k-points of its own for the field's response): 21 s on 16 vCPUs (AMD EPYC).", "pydefect, finite-size charge corrections, 59 runs: 1 to 3 s each on 4 vCPUs (AMD EPYC), summing to 2.2 min.", "Its runs, timed or not, include those on the perfect crystal, and any on an element, but not those behind its hull of competing phases."]}}